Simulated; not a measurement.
{"formula": "Fe(N2H4)(PO4)", "space_group": "Pccn", "property": "Bader charges", "method": {"name": "r²SCAN, with Bader's analysis of the density", "program": "our DFT code", "known_error": "In our tests on over 100 crystals, our DFT code's and VASP's mean charges of an element differed by 0.01 e in the median, and by about 0.3 e at most, in perchlorates, where our DFT code's match a calculation with all the electrons."}, "notes": ["A Bader charge is not an oxidation state: in a salt it's usually smaller, and in an alloy it also counts how the atoms share the space.", "Our own script averages the atoms' charges, and gives any maximum of the density on a bond between two like atoms of a non-metal or metalloid to those atoms.", "The remaining notes are on the crystal's structure and ground state.", "r²SCAN can choose the wrong magnetic order, or give one to a crystal that really has none."], "caution": "The crystal's structure or ground state is in some doubt; see the notes after the results.", "values": {"mean_charges_e": {"Fe": 1.92, "P": 3.88, "O": -1.5, "N": -0.81, "H": 0.46}, "mean_basin_volumes_Å3": {"Fe": 7.9, "P": 2.8, "O": 15.0, "N": 11.6, "H": 2.9}}, "structure": {"cell": {"a": 6.34, "b": 7.704, "c": 8.661}, "sites": [["Fe", "4a", 0, 0, 0], ["P", "4c", 0.25, 0.25, 0.2411], ["O", "8e", 0.0598, 0.1997, 0.1396], ["O", "8e", 0.1894, 0.0928, 0.8405], ["N", "8e", 0.2336, 0.6572, 0.0787], ["H", "8e", 0.1135, 0.6368, 0.0021], ["H", "8e", 0.1805, 0.6219, 0.1857]], "relaxed_in": "r²SCAN", "starting_structure": "a measured one from the Crystallography Open Database"}, "ground_state": {"method": "r²SCAN", "program": "our DFT code", "energy_above_hull_meV_per_atom": 92, "magnetic_order": "antiferromagnetic"}, "notes_on_the_results": {"notes": ["The remaining notes are on the crystal's structure and ground state.", "Without a U, the gap in r²SCAN of a compound with moments on an open d shell can be several times too narrow."]}, "run_times": {"this_property": ["Our DFT code, r²SCAN single point with Bader charges (48 atoms, 96 k-points, spin-polarised): 78 s on 16 vCPUs (AMD EPYC)."]}}